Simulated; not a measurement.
{"title": "HF turning OH into H₂O, with H₂O as the proton's relay, on AlN(10-10), with one OH on each top Al and one H on each top N", "sort": "an anion's removal by an acid", "process": "chemical etching, by neutral molecules or atoms in a vacuum, with no ions, light or solvent", "equation": "*Al + *OH + HF(g) + H₂O(g) → *Al–F + H₂O(g) + H₂O(g)", "notation": "A star marks an atom that is bound to the rest of the solid, a dot a dangling bond, and (g) one molecule or atom in the gas.", "surface": "AlN(10-10), with one OH on each top Al and one H on each top N.", "molecules": ["HF, hydrogen fluoride", "H₂O, water"], "series": [{"series": "A molecule parts over two of the surface's atoms (the proton's relay: H₂O; the surface: AlN(10-10), with one OH on each top Al and one H on each top N; the atoms to which its halves are drawn: Al and OH)", "what_changes": "the etchant", "here": "HF"}, {"series": "A molecule parts over two of the surface's atoms (the etchant: HF; the surface: AlN(10-10), with one OH on each top Al and one H on each top N; the atoms to which its halves are drawn: Al and OH)", "what_changes": "the proton's relay", "here": "H₂O"}, {"series": "A molecule parts over two of the surface's atoms (the etchant: HF; the proton's relay: H₂O; the atoms to which its halves are drawn: a cation and OH)", "what_changes": "the surface and its site", "here": "AlN(10-10), with one OH on each top Al and one H on each top N; Al and OH"}], "method": {"slab": "The slab was cut from the bulk crystal, with 4 bilayers and the same ending on its back. That and the lowest 2 bilayers are held. The best arrangements from annealing with the learned potential PET-MAD-S were at most 0.01 eV lower in DFT. For this record DFT relaxed all but the 66 held atoms of the slab's 132 (Al₄₈N₄₈H₂₄O₁₂), in a periodic cell of 10.56 by 9.95 Å at 118° (0.93 nm²) that is 27.5 Å high. The cell's sides and the held atoms' places were set beforehand, with our DFT code, another plane-wave PAW code.", "dft": "Plane-wave PAW DFT in VASP 6.6.1, with a cutoff of 500 eV, the Γ point alone, Gaussian smearing of 0.01 eV and a dipole correction. Each gas is one molecule in a box, at the same cutoff. The PAW datasets are VASP's Al, F_GW_new, H_GW, N_GW_new and O_GW_new, whose projectors are applied in real space on slabs. Structures were converged on r²SCAN+rVV10's own forces, to 0.03 eV/Å unless a doubt says otherwise, by our optimiser, in which a learned potential only chooses the next point. Each energy is then a single point from a fresh start, with its total moment held at a whole number. Where a closed shell on a slab had orbitals that polarise easily, or a narrow gap, a start with opposed moments was tried too, and a triplet if that won, if the gap was narrow or, in r²SCAN+rVV10, if one atom had filled and empty levels close together. A molecule with a small gap was tried at other total moments. Other methods began from r²SCAN+rVV10's moments, and on a slab kept an open shell's total. The lowest state is given, and that search can miss a lower one. The values in HSE06-D3(BJ), rev-vdW-DF2 and RPBE are such single points on r²SCAN+rVV10's structures, and not those methods' own minima or saddles. RPBE has no dispersion term, so can put a state that dispersion binds, as it does a large adsorbed molecule, far too high. Short launches in RPBE start each run, seed its spins, and print the charges of r²SCAN+rVV10's orbitals, which they then hold still. Their energies and forces, of which VASP can warn, aren't used. HSE06's exact exchange is on VASP's coarser grid (PRECFOCK = Fast), which by an estimate puts about 1% of such cases off by 0.02 to 0.05 eV, or over 10% of a small value.", "search": "Paths were searched with the potential PET-MAD (PET-MAD-S 1.6, learned from r²SCAN without spin), with D3(BJ) added. From 3 choices of reacting atoms it relaxed 175 poses with the bonds half made, tried to climb from 25 of them to saddles, and drove the bonds from 16 other starts, and found 35 paths, repeats included. The choices were of these sorts: over two bonded atoms; over two atoms that aren't bonded. 9 of the lowest paths were then tried in DFT. The record gives one that runs downhill from the gas if there is one, and otherwise the lowest, preferring those without side reactions. Each saddle has a negative curvature in DFT, and was followed down on both sides. A lower path, or another reaction altogether, may exist. Any barrier between the gas and the path's start wasn't searched for in DFT. Beside those counts, a second search from 33 new starts, with another learned potential, offered DFT two further paths. The lowest product was also sought by a second search, from new starts. DFT also relaxed an adsorbed form that an earlier search had met on this surface, for this step or another. That gave the adsorbed complex.", "zero_point_terms": "They are harmonic, from the vibrations of 18 atoms at and around the reacting bonds, with all the others held. DFT's are from central differences of 0.03 Å, which soften the turning of an X–H, so that a free H₂'s or HF's reads up to about 200i cm⁻¹. "}, "known_errors": ["This sort of step hasn't been checked against measurements. Where 17 saddles from the same search were set against experiments, mostly for small molecules on silicon and metals, r²SCAN+rVV10's energy from the gas was off by 0.38 eV on average (70% of their mean size), and too low in 16. These checks, and any counts of repeated searches, are from calculations in our DFT code, another code. The quickest 26 of 28 steps that were searched afresh in both codes had the same sort of outcome, though in one a search found only a part of the path. Their r²SCAN+rVV10 barriers and other energies differed by a mean 0.018 eV (under 2%), and by at most 0.05 eV but for two reaction energies (0.13 and 0.28 eV), whose searches probably found different products. The other 2 weren't compared.", "In a random 44 steps with a whole barrier, a harder search from another seed moved that by a mean 0.04 eV (3%), and lowered no highest saddle by over 0.05 eV, but in two it found only a barrier 0.3 or 0.5 eV (5 or 48%) higher. Of eight with a partial or stray path, it lowered one by 1.05 eV (75% of those barriers' mean). Of 11 with no barrier, it gave a saddle in one. ", "Energies are electronic ones, extrapolated to no smearing, with no zero-point, thermal or entropy terms and no spin–orbit coupling. They hold for this slab and coverage, and the slab's size wasn't varied for this case."], "reacting_bonds": {"mechanism_searched": "The molecule's F goes to Al. Its H goes to OH, which leaves as H₂O. The proton goes by way of H₂O, which takes it and gives up one of its own.", "site_and_mechanism": "over two atoms that aren't bonded", "bonds_to_form": ["Al85–F133", "O135–H134", "O101–H136"], "bonds_to_break": ["F133–H134", "O135–H136"], "bonds_free_to_break_or_stay": ["O101–Al87"]}, "outcome": "One saddle was found on the path. The step's largest rise is from the adsorbed complex to the products apart.", "values": [{"quantity": "barrier", "definition": "The energy of the saddle less that of the adsorbed complex. The path itself starts 0.27 eV above the latter, and no barrier between those two was calculated.", "eV": {"r²SCAN+rVV10": 0.66, "HSE06-D3(BJ)": 0.75, "rev-vdW-DF2": 0.65, "RPBE": 0.74}, "agreement": "The slab's 3 methods with dispersion span 0.10 eV, or 15% of r²SCAN+rVV10's value.", "zero_point_term_to_add_eV": {"r²SCAN+rVV10": -0.12}}, {"quantity": "saddle's energy from the gas", "definition": "The energy of the saddle less that of the reactants apart. It's negative where the saddle lies below the gas's level.", "eV": {"r²SCAN+rVV10": -0.91, "HSE06-D3(BJ)": -0.69, "rev-vdW-DF2": -0.78, "RPBE": 0.07}, "agreement": "The slab's 3 methods with dispersion agree on the sign, and span 0.22 eV, or 24% of r²SCAN+rVV10's value. RPBE, without dispersion, has the opposite sign to r²SCAN+rVV10.", "zero_point_term_to_add_eV": {"r²SCAN+rVV10": 0.08}}, {"quantity": "reverse barrier", "definition": "The energy of the saddle less that of the path's end.", "eV": {"r²SCAN+rVV10": 0.58, "HSE06-D3(BJ)": 0.57, "rev-vdW-DF2": 0.53, "RPBE": 0.52}, "agreement": "The slab's 3 methods with dispersion span 0.05 eV, or 9% of r²SCAN+rVV10's value.", "zero_point_term_to_add_eV": {"r²SCAN+rVV10": -0.14}}, {"quantity": "largest rise", "definition": "Each method's own largest rise from one state to a later one, between the reactants and the products, among the states that it calculated. In r²SCAN+rVV10 it's from the adsorbed complex to the products apart.", "eV": {"r²SCAN+rVV10": 1.14, "HSE06-D3(BJ)": 1.07, "rev-vdW-DF2": 1.04, "RPBE": 0.74}, "agreement": "The slab's 3 methods with dispersion span 0.10 eV, or 9% of r²SCAN+rVV10's value.", "zero_point_term_to_add_eV": {"r²SCAN+rVV10": -0.2}}, {"quantity": "adsorption energy", "definition": "The energy of the adsorbed complex less that of the reactants apart. It's negative where the gas binds, before it reacts. Only places near the reacting sites were searched.", "eV": {"r²SCAN+rVV10": -1.57, "HSE06-D3(BJ)": -1.44, "rev-vdW-DF2": -1.44, "RPBE": -0.68}, "agreement": "The slab's 3 methods with dispersion agree on the sign, and span 0.13 eV, or 8% of r²SCAN+rVV10's value. RPBE, without dispersion, has the same sign as r²SCAN+rVV10.", "zero_point_term_to_add_eV": {"r²SCAN+rVV10": 0.2}}, {"quantity": "reaction energy", "definition": "The energy of the products apart less that of the reactants apart. It's negative where the step releases energy. The surface after was relaxed from this path's end, and may not be in its lowest form.", "eV": {"r²SCAN+rVV10": -0.43, "HSE06-D3(BJ)": -0.38, "rev-vdW-DF2": -0.4, "RPBE": -0.51}, "agreement": "The slab's 3 methods with dispersion agree on the sign, and span 0.05 eV, or 12% of r²SCAN+rVV10's value. RPBE, without dispersion, has the same sign as r²SCAN+rVV10.", "zero_point_term_to_add_eV": {"r²SCAN+rVV10": 0.01}}, {"quantity": "reaction energy before anything leaves", "definition": "The energy of the path's end less that of the reactants apart.", "eV": {"r²SCAN+rVV10": -1.49, "HSE06-D3(BJ)": -1.26, "rev-vdW-DF2": -1.31, "RPBE": -0.46}, "agreement": "The slab's 3 methods with dispersion agree on the sign, and span 0.23 eV, or 15% of r²SCAN+rVV10's value. RPBE, without dispersion, has the same sign as r²SCAN+rVV10.", "zero_point_term_to_add_eV": {"r²SCAN+rVV10": 0.22}}, {"quantity": "desorption energy of what leaves", "definition": "The energy of the products apart less that of the path's end. It includes the surface's relaxation afterwards, and no barrier to it was searched for.", "eV": {"r²SCAN+rVV10": 1.06, "HSE06-D3(BJ)": 0.88, "rev-vdW-DF2": 0.91, "RPBE": -0.05}, "agreement": "The slab's 3 methods with dispersion agree on the sign, and span 0.18 eV, or 17% of r²SCAN+rVV10's value. RPBE, without dispersion, has the opposite sign to r²SCAN+rVV10.", "zero_point_term_to_add_eV": {"r²SCAN+rVV10": -0.22}}], "rate_constants": {"about": "log₁₀ of rates in s⁻¹ over one saddle at one site, by harmonic transition-state theory. Each takes its method's energies, and r²SCAN+rVV10's quantum vibrations of the atoms that the zero-point terms cover, with those under 50 cm⁻¹ raised to that. The spread is that of the methods with dispersion. It isn't the whole error, since tunnelling, other paths, anharmonic motion and the other atoms' entropy are left out. None is given where a barrier is too low for the theory, or from a molecule that the method binds by under 3kT. They haven't been checked against measurements, and aren't rates of growth or etching.", "tables": [{"of": "From the adsorbed complex over the saddle. The molecule can desorb instead, so this doesn't rank gases by how readily they react. The products lie above this saddle, so the whole step can be far slower.", "rates": [{"celsius": 25, "log10_per_second": {"r²SCAN+rVV10": 3.6, "HSE06-D3(BJ)": 2.1, "rev-vdW-DF2": 3.7, "RPBE": 2.2}, "spread_in_decades": 1.6}, {"celsius": 250, "log10_per_second": {"r²SCAN+rVV10": 7.6, "HSE06-D3(BJ)": 6.8, "rev-vdW-DF2": 7.7, "RPBE": 6.8}, "spread_in_decades": 0.9}, {"celsius": 600, "log10_per_second": {"r²SCAN+rVV10": 9.8, "HSE06-D3(BJ)": 9.2, "rev-vdW-DF2": 9.8, "RPBE": 9.3}, "spread_in_decades": 0.6}]}, {"of": "Backwards from the path's end over the saddle. The molecule can desorb instead, so this doesn't rank gases by how readily they react.", "rates": [{"celsius": 25, "log10_per_second": {"r²SCAN+rVV10": 5.1, "HSE06-D3(BJ)": 5.4, "rev-vdW-DF2": 6.1, "RPBE": null}, "spread_in_decades": 1.0}, {"celsius": 250, "log10_per_second": {"r²SCAN+rVV10": 8.3, "HSE06-D3(BJ)": 8.5, "rev-vdW-DF2": 8.9, "RPBE": null}, "spread_in_decades": 0.6}, {"celsius": 600, "log10_per_second": {"r²SCAN+rVV10": 10.0, "HSE06-D3(BJ)": 10.1, "rev-vdW-DF2": 10.3, "RPBE": null}, "spread_in_decades": 0.3}]}]}, "states": {"about": "All of these are r²SCAN+rVV10's, unless a key names another method. An atom's number is its place in the cell, and a bonded neighbour is any atom within about 1.3 times the sum of the covalent radii, which at a saddle can be a mere contact. Energies count from the surface before the step, with any arriving gas far away. An imaginary wavenumber is from DFT's curvature along a direction that the optimiser's model gave, so its size is roughly a lower limit. Stiff vibrations are the harmonic ones above 1300 cm⁻¹, of the atoms around the reacting bonds alone. A slab's gap and edges are those of the whole thin slab at its k-points, surface states and underside included, so they aren't the material's own. Where a molecule has no bound empty level, its LUMO is a state of its box. The dipole is the whole cell's, and is positive where its positive end is on top. Bader's charges are from VASP's smooth valence density, in basins that critic2 found, and in tests lay up to 0.23 e from those of our DFT code (about 6% of Si's, and 10% of H's). ", "in_order": [{"state": "the surface before the step", "is": "a minimum", "lengths_Å": {"O101–Al87": 1.74}, "stiff_vibrations_per_cm": [3336, 3339, 3752, 3759], "bonded_neighbours_Å": {"Al85": "O97 1.74, N79 1.89, N81 1.89, N91 1.90", "Al87": "O101 1.74, N81 1.89, N83 1.89, N93 1.90", "O101": "H102 0.97, Al87 1.74"}, "bader_charges_e": {"Al85": 2.43, "Al87": 2.43, "O101": -1.46}, "gap_eV": {"r²SCAN+rVV10": 5.09, "HSE06-D3(BJ)": 5.85}, "band_edges_from_the_vacuum_eV": {"r²SCAN+rVV10": {"highest_filled": -6.95, "lowest_empty": -1.85}, "HSE06-D3(BJ)": {"highest_filled": -7.55, "lowest_empty": -1.69}}, "dipole_e_Å": -0.01}, {"state": "the first arriving gas", "is": "a molecule of HF", "lengths_Å": {"F133–H134": 0.92}, "stiff_vibrations_per_cm": [4055], "bonded_neighbours_Å": {"F133": "H134 0.92", "H134": "F133 0.92"}, "bader_charges_e": {"F133": -0.77, "H134": 0.77}, "homo_lumo_gap_eV": {"r²SCAN+rVV10": 9.72, "HSE06-D3(BJ)": 10.73}}, {"state": "the second arriving gas", "is": "a molecule of H₂O", "lengths_Å": {"O135–H136": 0.96}, "stiff_vibrations_per_cm": [1629, 3778, 3882], "bonded_neighbours_Å": {"O135": "H136 0.96, H137 0.96", "H136": "O135 0.96"}, "bader_charges_e": {"O135": -1.25, "H136": 0.62}, "homo_lumo_gap_eV": {"r²SCAN+rVV10": 7.19, "HSE06-D3(BJ)": 7.95}}, {"state": "the adsorbed complex", "is": "a minimum off the path, the lowest that was found with the gas whole, which may lie at another site", "energy_eV": -1.57, "lengths_Å": {"O135–H134": 3.02, "F133–H134": 1.02, "O135–H136": 0.98, "H134–O97": 1.38, "F133–H108": 1.81}, "bonded_neighbours_Å": {"O97": "H98 0.98, Al85 1.76", "H108": "O107 0.97", "F133": "H134 1.02", "H134": "F133 1.02", "O135": "H137 0.97, H136 0.98", "H136": "O135 0.98"}, "bader_charges_e": {"O97": -1.47, "H108": 0.68, "F133": -0.8, "H134": 0.73, "O135": -1.37, "H136": 0.67, "sum over the atoms from the gas": -0.08}, "gap_eV": {"r²SCAN+rVV10": 5.12, "HSE06-D3(BJ)": 5.89}, "dipole_e_Å": -0.24}, {"state": "the path's start", "is": "a minimum", "energy_eV": -1.3, "lengths_Å": {"Al85–F133": 3.64, "O135–H134": 1.49, "O101–H136": 1.52, "F133–H134": 0.98, "O135–H136": 1.02, "O101–Al87": 1.76}}, {"state": "the saddle", "is": "a saddle", "energy_eV": -0.91, "lengths_Å": {"Al85–F133": 2.56, "O135–H134": 1.14, "O101–H136": 1.2, "F133–H134": 1.2, "O135–H136": 1.21, "O101–Al87": 1.81}, "angles_deg": {"H134–F133–Al85": 125, "F133–H134–O135": 162, "H136–O135–H134": 86, "O135–H136–O101": 168, "Al87–O101–H136": 128}, "imaginary_wavenumber_per_cm": 553, "bonded_neighbours_Å": {"Al85": "O97 1.76, N91 1.89, N81 1.92, N79 1.92", "Al87": "O101 1.81, N93 1.88, N81 1.89, N83 1.91", "O101": "H102 1.00, H136 1.20, Al87 1.81", "F133": "H134 1.20", "H134": "O135 1.14, F133 1.20", "O135": "H137 0.96, H134 1.14, H136 1.21", "H136": "O101 1.20, O135 1.21"}, "bader_charges_e": {"Al85": 2.44, "Al87": 2.44, "O101": -1.47, "F133": -0.82, "H134": 0.69, "O135": -1.28, "H136": 0.66}, "gap_eV": {"r²SCAN+rVV10": 5.07, "HSE06-D3(BJ)": 5.8}, "dipole_e_Å": 0.26}, {"state": "the path's end", "is": "a minimum", "energy_eV": -1.49, "lengths_Å": {"Al85–F133": 2.04, "O135–H134": 0.97, "O101–H136": 0.99, "F133–H134": 1.82, "O135–H136": 1.71, "O101–Al87": 1.9}, "bonded_neighbours_Å": {"Al85": "O97 1.79, N91 1.91, N81 1.93, N79 1.98, F133 2.04", "Al87": "N93 1.90, N81 1.91, N83 1.99, O101 1.90, F133 1.91", "O101": "H136 0.99, H102 1.02, Al87 1.90", "F133": "Al87 1.91, Al85 2.04", "H134": "O135 0.97", "O135": "H137 0.96, H134 0.97", "H136": "O101 0.99"}, "bader_charges_e": {"Al85": 2.46, "Al87": 2.46, "O101": -1.44, "F133": -0.9, "H134": 0.66, "O135": -1.27, "H136": 0.68}, "gap_eV": {"r²SCAN+rVV10": 4.88, "HSE06-D3(BJ)": 5.56}, "dipole_e_Å": 0.37, "other_bonds_since_the_reactants": "Al87–F133 formed"}, {"state": "the surface after the step", "is": "a minimum", "lengths_Å": {"Al85–F133": 3.38}, "stiff_vibrations_per_cm": [3326, 3338, 3811], "bonded_neighbours_Å": {"Al85": "O97 1.74, N79 1.88, N81 1.89, N91 1.89", "Al87": "F133 1.68, N83 1.88, N81 1.88, N93 1.89", "F133": "Al87 1.68"}, "bader_charges_e": {"Al85": 2.43, "Al87": 2.44, "F133": -0.87}, "gap_eV": {"r²SCAN+rVV10": 5.11, "HSE06-D3(BJ)": 5.87}, "band_edges_from_the_vacuum_eV": {"r²SCAN+rVV10": {"highest_filled": -7.17, "lowest_empty": -2.07}, "HSE06-D3(BJ)": {"highest_filled": -7.78, "lowest_empty": -1.91}}, "dipole_e_Å": -0.12, "other_bonds_since_the_reactants": "Al87–F133 formed"}, {"state": "the first leaving gas", "is": "a molecule of H₂O", "lengths_Å": {"O101–H136": 0.96}, "stiff_vibrations_per_cm": [1630, 3778, 3882], "bonded_neighbours_Å": {"O101": "H102 0.96, H136 0.96", "H136": "O101 0.96"}, "bader_charges_e": {"O101": -1.23, "H136": 0.61}, "homo_lumo_gap_eV": {"r²SCAN+rVV10": 7.19, "HSE06-D3(BJ)": 7.96}}, {"state": "the second leaving gas", "is": "a molecule of H₂O", "lengths_Å": {"O135–H134": 0.96}, "stiff_vibrations_per_cm": [1631, 3777, 3881], "bonded_neighbours_Å": {"H134": "O135 0.96", "O135": "H137 0.96, H134 0.96"}, "bader_charges_e": {"H134": 0.61, "O135": -1.22}, "homo_lumo_gap_eV": {"r²SCAN+rVV10": 7.2, "HSE06-D3(BJ)": 7.95}}]}, "structures": {"about": "Positions in Å of the reacting groups and the atoms that hold them, with the vacuum along +z. The minima and saddles are r²SCAN+rVV10's. The slab is periodic in its plane, so two bonded atoms may be printed a cell apart.", "the path's start": "N79 -3.24 6.06 16.23; N81 -0.49 7.53 16.28; N83 2.25 8.99 16.22; Al85 -2.15 7.28 17.17; Al87 0.62 8.77 17.15; N91 -3.03 8.95 17.08; N93 -0.29 10.42 17.09; O97 -2.05 6.61 18.77; O101 1.06 8.34 18.81; H102 1.91 8.75 19.08; F133 -2.08 9.80 19.80; H134 -1.51 9.17 20.28; O135 -0.59 8.08 20.71; H136 0.16 8.17 20.03; H137 -0.20 8.09 21.59", "the saddle": "N79 -3.24 6.07 16.24; N81 -0.49 7.53 16.33; N83 2.23 8.99 16.24; Al85 -2.16 7.30 17.25; Al87 0.60 8.78 17.21; N91 -3.06 8.95 17.05; N93 -0.27 10.44 17.07; O97 -2.14 6.40 18.76; O101 1.32 8.37 18.82; H102 2.21 8.79 18.99; F133 -1.36 8.93 19.05; H134 -0.79 8.63 20.06; O135 -0.03 8.19 20.79; H136 0.75 8.26 19.87; H137 0.17 8.82 21.48", "the path's end": "N79 -3.23 6.10 16.25; N81 -0.48 7.50 16.26; N83 2.19 8.99 16.29; Al85 -2.09 7.32 17.32; Al87 0.50 8.76 17.31; N91 -3.05 8.97 17.08; N93 -0.28 10.47 17.07; O97 -2.29 6.33 18.79; O101 1.49 8.56 18.93; H102 2.41 8.99 19.05; F133 -0.90 8.41 18.57; H134 -0.84 9.12 20.25; O135 -0.17 9.18 20.95; H136 0.97 8.74 19.76; H137 -0.20 10.09 21.26"}, "run_times": ["search for the step's paths with the learned potential PET-MAD and D3(BJ) (137 atoms): 4,304 s on 16 vCPUs (AMD EPYC).", "starts for a second search with the learned potential PET-MAD and D3(BJ) (137 atoms): 481 s on 8 vCPUs (AMD EPYC).", "searches for saddles and their ends with a learned potential, and not DFT (137 atoms): 94 s on one shared H100.", "single points on a second search's paths with the learned potential PET-MAD and D3(BJ) (137 atoms): 195 s on 4 vCPUs (AMD EPYC).", "r²SCAN+rVV10 relaxation in VASP, with the learned potential PET-MAD choosing the steps, 12 runs (131 to 137 atoms): 249 to 949 s each on 32 vCPUs (AMD EPYC, Intel Xeon).", "r²SCAN+rVV10 single point in VASP, after a rough start in RPBE, 15 runs (131 to 137 atoms): 209 to 388 s each on 32 vCPUs (AMD EPYC, Intel Xeon).", "r²SCAN+rVV10 relaxation of a molecule in VASP, with the learned potential PET-MAD choosing the steps, 4 runs (2 to 3 atoms): 79 to 113 s each on 8 vCPUs (AMD EPYC, Intel Xeon).", "r²SCAN+rVV10 single point of a molecule in VASP, after a rough start in RPBE, 4 runs (2 to 3 atoms): 91 to 125 s each on 8 vCPUs (AMD EPYC, Intel Xeon).", "r²SCAN+rVV10 search for saddles and their ends in VASP, with the learned potential PET-MAD choosing the steps (137 atoms): 6,381 s on 32 vCPUs (AMD EPYC).", "search for the lowest product with the learned potential PET-MAD and D3(BJ), 2 runs (134 to 137 atoms): 293 to 350 s each on 16 vCPUs (AMD EPYC).", "first guesses at the step's saddles with the learned potential PET-MAD and D3(BJ) (134 atoms): 247 s on 16 vCPUs (AMD EPYC).", "relaxations with a learned potential, and not DFT (131 atoms): 24 s on one shared H100.", "relaxations with the learned potential PET-MAD and D3(BJ) (131 atoms): 41 s on 8 vCPUs (AMD EPYC).", "rev-vdW-DF2 single point in VASP, after a rough start in RPBE, 6 runs (131 to 137 atoms): 165 to 414 s each on 16 vCPUs (AMD EPYC).", "RPBE single point in VASP, after a rough start in RPBE, 6 runs (131 to 137 atoms): 115 to 246 s each on 16 vCPUs (AMD EPYC, Intel Xeon).", "HSE06-D3(BJ) single point in VASP, after a rough start in RPBE, 6 runs (131 to 137 atoms): 223 to 360 s each on 32 vCPUs (AMD EPYC, Intel Xeon).", "rev-vdW-DF2 single point of a molecule in VASP, after a rough start in RPBE, 4 runs (2 to 3 atoms): 34 to 54 s each on 8 vCPUs (AMD EPYC, Intel Xeon).", "RPBE single point of a molecule in VASP, after a rough start in RPBE, 4 runs (2 to 3 atoms): 17 to 27 s each on 8 vCPUs (AMD EPYC, Intel Xeon).", "HSE06-D3(BJ) single point of a molecule in VASP, after a rough start in RPBE, 4 runs (2 to 3 atoms): 25 to 46 s each on 8 vCPUs (AMD EPYC, Intel Xeon).", "r²SCAN+rVV10 force constants by finite differences in VASP, 5 runs (131 to 137 atoms): 3,982 to 11,404 s each on 32 vCPUs (AMD EPYC, Intel Xeon).", "r²SCAN+rVV10 force constants by finite differences in VASP, 4 runs (2 to 3 atoms): 263 to 526 s each on 8 vCPUs (AMD EPYC, Intel Xeon)."]}